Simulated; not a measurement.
{"formula": "MgZnIn", "space_group": "P6_3/mmc", "property": "plasma frequency and Fermi velocity", "method": {"name": "r²SCAN", "program": "The DFT code and BoltzTraP2 26.3.1", "known_error": "In our tests on 28 metals, its plasma frequencies missed the measured ones by 13% in the median and were mostly too high, most of all in the magnets Fe and FeSn, at 1.7 and 2.6 times the measured."}, "notes": ["BoltzTraP2 interpolated the bands from 9184 irreducible k-points. The sums over the Fermi surface are at 300 K, without spin–orbit coupling. The plasma frequency is Drude's, unscreened. All electrons are taken to have one mean free path λ, which isn't calculated. Correlations that make electrons heavier are left out."], "caution": "Some of these results are doubtful; see the notes after them.", "values": {"plasma_frequency_eV": 7.2, "rms_fermi_velocity_1e5_m_per_s": 11.1, "resistivity_times_mean_free_path_1e-16_ohm_m2": 11.1, "lowest_plasma_frequency_eV": 5.65, "highest_plasma_frequency_eV": 7.86, "resistivity_times_mean_free_path_along_best_axis_1e-16_ohm_m2": 9.75, "resistivity_times_mean_free_path_along_worst_axis_1e-16_ohm_m2": 15.4}, "structure": {"cell": {"a": 4.702, "c": 12.605}, "sites": [["Mg", "2a", 0, 0, 0], ["Mg", "2b", 0, 0, 0.25], ["Zn", "4f", "1/3", "2/3", 0.1462], ["In", "4f", "1/3", "2/3", 0.6051]], "relaxed_in": "r²SCAN", "starting_structure": "a calculated one from the Alexandria database"}, "ground_state": {"method": "r²SCAN", "program": "dft", "energy_above_hull_meV_per_atom": 93, "magnetic_order": "none"}, "notes_on_the_results": {"notes": ["The plasma frequency is 7.86 eV in the ab plane and 5.65 along c, with a root mean square of 7.20. On their own k-mesh, these sums have 0.33 states per eV and atom at the Fermi level.", "The resistivity times λ is 9.75 × 10⁻¹⁶ Ω m² in the ab plane and 15.4 along c, with a harmonic mean of 11.1.", "These figures aren't quite converged: between the two densest k-meshes that were used, the lowest, the middle and the highest plasma frequency differ by 0.17, 0.36 and 0.36 eV, and their root mean square by 4%."]}, "run_times": {"this_property": ["r²SCAN single point with band energies (12 atoms, 324 k-points, bands at 42 k-points): 26 s on 4 vCPUs (Intel Xeon).", "r²SCAN single point with band energies, 23 runs (12 atoms, 324 k-points): from 10 s (bands at 320 k-points) to 73 s (bands at 1,020 k-points) on 16 vCPUs, summing to 13 min.", "BoltzTraP2, band interpolation and Boltzmann transport, 5 runs (12 atoms, 12 bands): from 20 s (220 irreducible k-points) to 32 s (1,176 irreducible k-points) on 4 vCPUs (AMD EPYC), summing to 2.1 min.", "BoltzTraP2, band interpolation and Boltzmann transport, 2 runs (12 atoms, 12 bands): 91 s (3,190 irreducible k-points) and 8.8 min (9,184 irreducible k-points) on 32 vCPUs (AMD EPYC).", "Together these used 9.3 vCPU-hours."]}}